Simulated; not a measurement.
{"what": "The least recoil energy that knocks InCl off a surface, as in sputtering and in the ion step of plasma atomic layer etching", "surface": "a rearranged form of amorphous InGaZnO₄ with OH, then modified (OH replaced by Cl: 4 in the cell, or 3.4 per nm²)", "kick": "It's given to the group InCl, led by its In, along the outward normal. All its atoms get the same velocity, whereas a real collision usually hits one. Of a recoil of the In alone, only 76% would be the motion of the group as a whole, so its threshold could be quite different.", "series": "Other records change the material, its ending, the modifier, its coverage, the kicked atoms or the angle.", "method": "Born–Oppenheimer molecular dynamics in plane-wave PAW DFT, with r²SCAN in VASP, a cutoff of 400 eV and no dipole correction. It has Γ alone, Gaussian smearing of 0.08 eV, whose free energy it follows, and the PAW files Cl, Ga_d, H, In_d, O and Zn.", "search": "The kicked atoms are given one common velocity, and the rest start still, at 0 K. Velocity Verlet moves them on VASP's forces, with no thermostat and a time step that keeps each move under about 0.1 Å. As bonds stretch, the electrons are solved again from spin-polarised starts, and a lower state is taken. A trial near the threshold then goes back to about where that state became the lower. The energy that it still gains is added to the outward motion of the kicked atoms and their ligands. A trial ends once the leading atom has turned back, or has come clear, with whatever it carries, by 2.5 Å more than the covalent radii's sum and at least 4 Å, or by 0.8 Å less once it's over the whole slab and pulled by under 0.2 eV/Å. One that does neither in 1.6 ps or 700 steps, or that nears the slab's next image, counts as not leaving. One that is clear counts as leaving if it has energy to spare. That is its kinetic energy along the normal, less the binding that remains and the numerical drift of the total energy, of which a hot molecule, or one with atoms that weren't kicked, is charged only its rise's share. The binding comes from the slab and the fragment calculated apart, each neutral and as it stands. Kicks are tried until one that takes it off and one that doesn't lie within 6%. That assumes that a stronger kick never does less, which can fail where the atom runs into others or can take them with it. Where that seemed likely, a weaker kick was tried too.", "limits": "This is one site and one direction, and counts only the first flight. What leaves is taken to be neutral, and the electrons stay in their lowest state that was found. Their total spin is free to change, which a real flight may be too quick for, and would then cost more. There are no vibrations, which would spread the threshold, and no spin–orbit coupling, which would lower it for a heavy open-shell atom. It isn't the ion energy at which sputtering begins, since an ion passes on only part of its energy, and that has to be turned outwards.", "check_against_measurements": "Three thresholds in r²SCAN were checked against electron-beam damage. A threshold's largest part is the energy to free an atom, which was checked by 24 elements' cohesive energies, without zero-point or spin–orbit terms. In r²SCAN those are a mean of 0.36 eV (6%) off, and the differences between elements 0.51 eV (25%), of which 94% have the right sign. The three thresholds meet the marks that were set beforehand, and those differences miss theirs, of 20%. Neither check has a surface of this sort, so it's unchecked.", "slab": "Ga₁₂In₁₂Zn₁₂Cl₄H₁₀O₅₁, over 116 Å². The slab was cut from a glass that the learned potential PET-MAD-S 1.6 quenched from the melt, and that r²SCAN+rVV10 relaxed to zero stress. Its lower part is held, and carries three split water molecules. That potential placed the water, and annealed the slab, and r²SCAN+rVV10 then chose among several forms. This is one patch of 1.2 nm² of one glass, whose sites differ from each other and from other patches'. All that, and any count in its name, describes the surface as it was first made. A further search with nothing added, on learned potentials and then in DFT, found a rearranged form, which is the start here. Its energy against the first, in eV a cell, is -0.44 in r²SCAN+rVV10, -0.20 in RPBE and -0.43 in rev-vdW-DF2. Back bonds broken: 3 Ga–O, 2 In–O and 1 Zn–O. New ones: 2 In–O, 1 Ga–O and 1 Zn–O. A real surface needn't have this form. The modified layer is the lowest, in r²SCAN+rVV10 in our DFT code, of those that learned potentials proposed after 5,394 trial structures. A plasma leaves a layer that is less ordered, and often thicker. Its lattice is r²SCAN+rVV10's, from our DFT code. Its free atoms were relaxed in r²SCAN in VASP, to a largest force of 0.04 eV/Å.", "threshold_in_r²SCAN": {"eV": 13.7, "between_eV": [13.29, 14.02], "found": "as the middle of those two kicks, to within 2.7%", "the_In_leaves_just_above_it_as": "InCl(OH)"}, "the_kicked_atoms": {"about": "In r²SCAN, before the kick. Bonds are judged by distance, up to 1.25 times the covalent radii's sum, but none is counted between a compound's cations, and only one for an H on a non-metal. Bader's charges scatter by about 0.1 e between like atoms.", "kicked_mass_Da": 150.3, "depth_of_the_In_under_the_highest_atom_Å": 1.89, "bonds_to_the_rest_Å": {"In–O": [2.06, 2.1, 2.19, 2.23]}, "bonds_within_the_group_Å": {"In–Cl": [2.41]}, "in_the_way": "Going straight, a kicked In would pass 1.84 Å from O 89. They're 2.10 Å apart at rest, and their covalent radii sum to 2.08. That atom is carried off too.", "Bader_charges_e": {"the_kicked_In": 1.89, "the_whole_group": 1.24, "mean_of_the_atoms_that_hold_it": {"O": -1.29}}, "the_slab's_gap_on_these_k_points_eV": 2.18}, "frozen_removal_energy": {"about": "The energy to take the kicked atoms far away with every atom frozen, theirs and the slab's, as single points on the r²SCAN structure. The slab and the free atoms are each neutral, and each the lowest that a few starting spins led to. The other methods start from r²SCAN's electronic states, and only rVV10 has long-range dispersion. Nothing relaxes, so it's more than a desorption energy.", "eV": {"r²SCAN": 8.07, "r²SCAN+rVV10": 8.45, "PBEsol": 7.69, "RPBE": 6.03, "HSE06": 8.1}, "the_methods": "agree that it costs energy", "spread_eV": 2.43, "spread_%_of_r²SCAN's": 30.1, "moments_in_r²SCAN_μB": {"free InCl": 0, "the slab that is left": 2.0}}, "trials_in_r²SCAN": [{"kick_eV": 11.6, "outcome": "the In turned back", "after_fs": 345, "steps_calculated": 230, "highest_rise_of_the_group's_centre_Å": 3.33, "drift_of_the_total_energy_%_of_the_kick": 3.8}, {"kick_eV": 13.29, "outcome": "InClOZn(OH)₂ comes clear, but would fall back", "after_fs": 778, "steps_calculated": 526, "highest_rise_of_the_group's_centre_Å": 6.06, "binding_that_remains_eV": 0.01, "spare_eV": -0.02, "drift_of_the_total_energy_%_of_the_kick": 10.4}, {"kick_eV": 14.02, "outcome": "InCl(OH) leaves", "after_fs": 216, "steps_calculated": 172, "highest_rise_of_the_group's_centre_Å": 4.75, "kinetic_energy_along_the_normal_eV": 1.46, "binding_that_remains_eV": 0.25, "spare_eV": 1.18, "gained_by_changes_of_spin_state_eV": 0.03, "drift_of_the_total_energy_%_of_the_kick": 0.9}, {"kick_eV": 14.5, "outcome": "InCl(OH) leaves", "after_fs": 184, "steps_calculated": 151, "highest_rise_of_the_group's_centre_Å": 4.71, "kinetic_energy_along_the_normal_eV": 2.59, "binding_that_remains_eV": 0.17, "spare_eV": 2.38, "gained_by_changes_of_spin_state_eV": 0.02, "drift_of_the_total_energy_%_of_the_kick": 0.7}], "the_slowest_flight_that_left": {"about": "In r²SCAN, after the kick of 14.02 eV. The rise, the kinetic energy and the pull are along the normal, for the centre of mass of the kicked atoms with any ligands that hung on them, less any that have broken away. Their moment is that within the PAW spheres, which hold only part of it.", "columns": ["fs", "rise_Å", "kinetic_energy_eV", "the_cell's_potential_energy_eV", "pull_back_eV_per_Å", "moment_μB"], "rows": [[13.3, 0.55, 12.52, 1.24, 4.02, 0.0], [25.3, 1.02, 10.74, 2.3, 3.62, 0.0], [40.3, 1.55, 8.8, 3.85, 3.81, 0.0], [55.3, 2.02, 6.88, 5.0, 4.29, 0.0], [73.3, 2.51, 4.75, 6.16, 4.12, 0.0], [95.8, 3.02, 3.28, 7.99, 2.41, 0.33], [122.8, 3.51, 2.06, 9.54, 2.42, 0.41], [157.3, 4.0, 1.32, 9.85, -0.11, 0.46], [196.3, 4.51, 1.24, 9.93, 0.26, 0.43]], "hardest_pull_eV_per_Å": 4.44, "at_a_rise_of_Å": 2.2, "as_InCl(OH)_comes_clear": {"angle_from_the_normal_deg": 6, "kinetic_energy_of_its_sideways_motion_eV": 0.01, "kinetic_energy_of_its_rotation_and_vibration_eV": 0.57, "kinetic_energy_of_the_slab_eV": 2.17, "largest_move_of_an_atom_of_the_slab_Å": 2.64}}, "tests_of_the_method": {"The frozen removal energy in r²SCAN on a shifted 2×2 mesh": {"eV": 8.09, "difference_eV": 0.02, "difference_%": 0.2}}, "structure": {"about": "In Å, with atoms counted from 0.", "cell": [[10.829, 0.0, 0.0], [0.318, 10.751, 0.0], [0.0, 0.0, 26.0]], "symbols": ["O", "O", "Zn", "Zn", "O", "In", "In", "O", "O", "O", "Zn", "O", "O", "In", "Ga", "Ga", "O", "O", "O", "O", "O", "Zn", "O", "In", "In", "O", "O", "O", "O", "In", "O", "In", "Zn", "O", "Ga", "Zn", "In", "O", "Zn", "O", "O", "H", "H", "O", "H", "H", "O", "H", "H", "In", "O", "O", "O", "O", "Ga", "O", "O", "Zn", "O", "O", "Ga", "O", "O", "O", "O", "Ga", "Ga", "In", "Zn", "O", "Zn", "In", "In", "Ga", "O", "O", "O", "Ga", "O", "O", "Zn", "O", "Zn", "O", "O", "O", "O", "O", "Ga", "O", "Ga", "Ga", "H", "H", "O", "H", "H", "Cl", "Cl", "Cl", "Cl"], "positions": [[8.868, 9.608, 3.05], [4.489, 2.702, 5.114], [3.717, 7.121, 3.902], [6.086, 3.032, 4.03], [6.423, 4.947, 3.963], [3.377, 4.463, 5.578], [2.622, 1.39, 5.402], [1.716, 3.176, 5.243], [3.888, 10.652, 4.162], [0.259, 7.92, 5.051], [0.766, 6.134, 4.088], [2.601, 5.678, 4.016], [10.501, 5.272, 5.447], [7.698, 0.346, 4.124], [4.83, 9.322, 5.173], [9.493, 8.29, 4.071], [5.386, 7.717, 4.442], [3.435, 8.628, 6.243], [8.09, 4.944, 6.619], [6.345, 10.305, 5.376], [8.415, 7.617, 5.45], [1.709, 9.127, 5.236], [9.246, 10.39, 5.787], [6.727, 6.307, 5.645], [10.23, 7.105, 6.838], [7.258, 2.042, 5.269], [2.184, 5.177, 7.183], [3.678, 0.929, 7.12], [9.913, 2.411, 6.734], [0.573, 3.853, 6.89], [4.987, 5.459, 6.582], [7.68, 9.351, 6.783], [4.381, 7.154, 7.381], [0.994, 0.127, 5.881], [10.218, 0.599, 6.681], [8.079, 2.971, 6.749], [5.629, 1.426, 6.6], [6.286, 7.765, 7.385], [2.419, 8.978, 7.968], [6.467, 2.804, 7.964], [10.09, 6.826, 2.95], [9.985, 6.903, 2.0], [9.552, 5.044, 5.396], [6.706, 1.677, 2.732], [6.159, 1.301, 2.038], [6.772, 5.285, 3.134], [2.513, 8.651, 3.381], [1.832, 8.44, 2.737], [3.297, 10.146, 3.561], [2.277, 5.441, 9.292], [0.554, 8.507, 7.91], [3.289, 7.324, 8.909], [10.4, 5.53, 8.218], [7.163, 5.72, 9.221], [10.258, 9.345, 9.117], [8.754, 8.323, 8.479], [6.578, 0.075, 7.968], [5.65, 4.568, 8.308], [3.026, 10.131, 9.334], [1.558, 2.376, 8.217], [2.928, 1.214, 8.875], [10.015, 0.351, 8.548], [4.241, 4.619, 9.676], [4.457, 1.676, 9.898], [8.92, 3.277, 9.192], [8.668, 4.969, 8.447], [7.093, 7.557, 9.102], [6.557, 1.267, 9.593], [4.088, 8.582, 10.174], [2.856, 8.655, 11.737], [9.216, 0.354, 11.806], [1.69, 2.68, 12.203], [10.788, 2.18, 9.556], [4.785, 3.281, 10.783], [8.253, 7.919, 11.612], [1.601, 1.31, 10.665], [10.238, 6.672, 13.001], [8.417, 3.379, 11.004], [7.5, -0.002, 10.969], [1.042, 4.075, 10.591], [10.169, 8.428, 12.302], [9.722, 2.142, 11.493], [1.884, 10.203, 11.061], [3.776, 3.313, 12.348], [6.626, 2.935, 11.019], [5.987, 8.521, 10.208], [9.142, 5.002, 11.418], [10.763, 9.619, 10.898], [8.447, 6.324, 12.529], [0.933, 4.354, 13.213], [6.975, 9.249, 11.611], [0.207, 5.387, 11.777], [0.542, 4.417, 14.092], [3.327, 8.784, 12.575], [1.242, 6.651, 10.805], [1.805, 7.302, 11.286], [4.215, 2.921, 13.117], [1.796, 0.913, 13.833], [6.836, 5.602, 13.728], [5.666, 9.591, 13.295], [9.624, 10.085, 13.835]], "held_atoms": [0, 1, 2, 3, 4, 5, 6, 7, 8, 9, 10, 11, 12, 13, 14, 15, 16, 17, 18, 19, 20, 21, 22, 23, 24, 25, 26, 27, 28, 29, 30, 31, 32, 33, 34, 35, 36, 37, 38, 39, 40, 41, 42, 43, 44, 45, 46, 47, 48], "kicked_atoms": [71, 97], "direction_of_the_kick": [0, 0, 1], "moves_of_over_0.2_Å_by_the_end_of_the_trial_at_14.02_eV": {"O 51": [0.11, 0.16, 0.06], "Zn 57": [0.09, -0.09, 0.21], "O 58": [-0.22, 0.11, 0.31], "O 59": [-0.06, 0.01, 0.42], "O 64": [0.04, 0.18, 0.19], "In 67": [-0.17, -0.13, 0.04], "Zn 68": [-0.06, 0.19, 0.18], "O 69": [0.1, -0.3, 0.19], "Zn 70": [-0.21, -0.14, 0.17], "In 71": [0.15, -0.98, 4.72], "In 72": [-0.01, 0.36, 0.41], "Ga 73": [-0.1, -0.07, 0.2], "O 74": [0.06, -0.05, 0.19], "O 75": [0.11, -0.75, 2.53], "O 79": [-0.02, -0.05, 0.42], "Zn 80": [0.21, -0.07, -0.02], "O 81": [-0.17, -0.11, 0.12], "Zn 82": [-0.03, -0.21, 0.82], "O 83": [0.07, 0.18, 0.32], "O 86": [-0.02, 0.01, 0.24], "Ga 88": [0.01, 0.02, 0.25], "O 89": [0.27, -0.99, 2.76], "H 92": [0.8, -0.42, 2.61], "H 93": [0.14, -0.52, 0.17], "H 96": [-1.26, 0.18, -0.43], "Cl 97": [0.05, 2.38, 4.88], "Cl 98": [0.09, 0.08, 0.34], "Cl 100": [0.26, -0.15, 0.09]}}, "run_times": ["r²SCAN relaxation in VASP (101 atoms): 1,124 s on 32 vCPUs (AMD EPYC).", "single point in VASP (r²SCAN), 7 runs (93 to 101 atoms): 200 to 2,223 s each on 32 vCPUs (AMD EPYC, Intel Xeon).", "single points of a free atom or molecule in VASP, in several spin states (r²SCAN), 4 runs (2 to 8 atoms): 51 to 397 s each on 16 vCPUs (AMD EPYC, Intel Xeon).", "a leg of a r²SCAN trajectory in VASP, 18 runs (101 atoms): 798 to 4,926 s each on 32 vCPUs (AMD EPYC, Intel Xeon).", "single points in VASP (r²SCAN, r²SCAN+rVV10, PBEsol, RPBE), 2 runs (99 to 101 atoms): 213 to 1,054 s each on 32 vCPUs (AMD EPYC).", "single points of a free atom or molecule in VASP, in several spin states (r²SCAN, r²SCAN+rVV10, PBEsol, RPBE) (2 atoms): 87 s on 16 vCPUs (AMD EPYC).", "r²SCAN single point in VASP, with Bader's charges by critic2 (101 atoms): 136 s on 32 vCPUs (AMD EPYC).", "single points in VASP (r²SCAN, HSE06), 2 runs (99 to 101 atoms): 718 to 2,646 s each on 32 vCPUs (AMD EPYC).", "single points of a free atom or molecule in VASP, in several spin states (r²SCAN, HSE06) (2 atoms): 90 s on 16 vCPUs (AMD EPYC)."]}